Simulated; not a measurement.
{"formula": "Mg17MnAl11", "space_group": "Cm", "property": "Bader charges", "method": {"name": "r²SCAN, with Bader's analysis of the density", "program": "our DFT code", "known_error": "In our tests on over 100 crystals, our DFT code's and VASP's mean charges of an element differed by 0.01 e in the median, and by about 0.3 e at most, in perchlorates, where our DFT code's match a calculation with all the electrons."}, "notes": ["Sites are numbered by element in the order of the structure's list, and are given only where an element's atoms differ by 0.05 e or more.", "A Bader charge is not an oxidation state: in a salt it's usually smaller, and in an alloy it also counts how the atoms share the space.", "Our own script averages the atoms' charges, and gives any maximum of the density on a bond between two like atoms of a non-metal or metalloid to those atoms.", "Electrons between the atoms, as in an electride, count as an atom's unless the density has a maximum there.", "The remaining notes are on the crystal's structure and ground state.", "r²SCAN can give a metal moments that are too large, or that the real one lacks, and can choose the wrong order."], "structure": {"cell": {"a": 10.453, "b": 14.765, "c": 9.032, "beta": 125.38}, "sites": [["Mg", "2a", 0, 0, 0], ["Mg", "2a", 0.0043, 0, 0.3568], ["Mg", "2a", 0.3222, 0, 0.0688], ["Mg", "2a", 0.3563, 0, 0.7013], ["Mg", "2a", 0.6133, 0, 0.6411], ["Mg", "4b", 0.0208, 0.3015, 0.6704], ["Mg", "4b", 0.0502, 0.3598, 0.3573], ["Mg", "4b", 0.2053, 0.1999, 0.0406], ["Mg", "4b", 0.3344, 0.3303, 0.3589], ["Mg", "4b", 0.3466, 0.3427, 0.7486], ["Mg", "4b", 0.445, 0.158, 0.9537], ["Mn", "2a", 0.8271, 0, 0.5399], ["Al", "2a", 0.6443, 0, 0.184], ["Al", "4b", 0.0008, 0.1829, 0.1687], ["Al", "4b", 0.0954, 0.092, 0.7193], ["Al", "4b", 0.1903, 0.1826, 0.5418], ["Al", "4b", 0.2281, 0.4078, 0.9879], ["Al", "4b", 0.2791, 0.0903, 0.3518]], "relaxed_in": "r²SCAN", "starting_structure": "a calculated one from the Alexandria database"}, "values": {"mean_charges_e": {"Mg": 1.37, "Mn": -2.47, "Al": -1.89}, "charges_of_unlike_sites_e": {"Mg1": 1.41, "Mg2": 1.52, "Mg3": 1.34, "Mg4": 1.39, "Mg5": 1.32, "Mg6": 1.35, "Mg7": 1.36, "Mg8": 1.35, "Mg9": 1.4, "Mg10": 1.33, "Mg11": 1.37, "Al1": -1.87, "Al2": -1.9, "Al3": -1.86, "Al4": -1.99, "Al5": -1.89, "Al6": -1.84}, "mean_basin_volumes_Å3": {"Mg": 8.2, "Mn": 37.8, "Al": 35.5}}, "ground_state": {"method": "r²SCAN", "program": "our DFT code", "energy_above_hull_meV_per_atom": 25, "magnetic_order": "antiferromagnetic"}, "run_times": {"this_property": ["Our DFT code, r²SCAN single point with Bader charges (58 atoms, 90 k-points, spin-polarised): 43 min on 16 vCPUs (Intel Xeon)."]}}